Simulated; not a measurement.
{"step": "MoF6* + Si* → MoF5* + SiF*", "face": "Mo(110)", "about": "Part of a network of reactions for the thermal atomic layer deposition of Mo on itself. The slab was cut from the crystal at rev-vdW-DF2's lattice (a = 3.149 Å), and is 6.7 Å thick, with its lowest 50% of atoms held. In rev-vdW-DF2's tests of this slab with Cl, CO and an adatom, a finer k-mesh than the energies' moved an energy of adsorption by up to 0.03 eV (1.5%), a wider cell (where the site was the same) by 0.02 eV (0.8%), and more held layers by 0.02 eV (0.9%), where the percentages are of those energies' mean size. ", "method": "Plane-wave PAW DFT in our DFT code. rev-vdW-DF2 made the structures and vibrations, from starts that learned potentials proposed, and r²SCAN+rVV10, optB88-vdW and RPBE are single points on those structures. optB88-vdW is close kin to rev-vdW-DF2, so their agreement shows little, and RPBE has no dispersion, so it binds large fragments too weakly. A star marks what is adsorbed. Each fragment is alone in its cell on a clean face, where a film that grows is crowded and rough. Energies are electronic, with no zero-point energy unless they say so. The slab is Mo64, with its lowest 32 atoms held, in a cell of 1.12 nm² by 25 Å, with a dipole correction. Its k-mesh is 2×2 shifted for structures and 3×3 for energies, which are extrapolated from a Gaussian smearing of 0.2 eV. Each energy had a search for lower electronic states. rev-vdW-DF2's also tested for a magnet, and the other methods have spin only where it found one. Wavenumbers are with the slab held still, so by the reduced mass the stretch of a bond to one of its atoms is too low, by up to about half where that atom is much the lighter. Reactants and products are each at their lowest found, and apart, from runs that aren't among those timed here. For a metal complex that any cycle doses, a whole silane, H2, O2, O3 and N2O, that is only among the forms in which it lands from the gas. Atoms count as bonded within 1.22 times the sum of their covalent radii plus 0.1 Å, and hollows of different stacking aren't told apart.", "search": "The learned potential PET-MAD began 36 scans and 80 guesses with the bonds half made, and refined the lowest. Another learned potential climbed from 32 copies of the lowest tops. DFT tried 3 of the lowest paths, and a lower one may exist. Moves between sites and conformers are taken to be faster than the step. One calculator jumped between all these structures, which is the likely cause of any warning on its trajectory's energy.", "known_errors": ["Against 15 barriers of small molecules on Ru, Rh, Ir and NiAl, derived from measurements (three are those of functionals that match molecular beams, one of them RPBE), the mean absolute error was 0.41 eV (46% of the mean size) in rev-vdW-DF2, 0.50 (55%) in r²SCAN+rVV10, 0.35 (39%) in optB88-vdW and 0.16 (18%) in RPBE. On average rev-vdW-DF2 put the 7 from the gas 0.56 eV (77%) too low, the 5 splittings on the surface 0.29 eV (31%) too low and the 3 recombinations 0.28 eV (22%) too high. In rev-vdW-DF2, 29 differences between them of over 0.2 eV (0.87 on average) were 58% off, and 86% had the right sign. So rev-vdW-DF2 missed our pass mark (0.2 eV and 25%, with differences under 50% off and 85% right in sign). RPBE met it. Trends between faces are barely tested. No measured case had a halogen, a precursor or a large ligand, or was on Mo or a silicide.", "In all 26 whole reactions that were checked against tabulated enthalpies (of metal halides, carbonyls and RuO₄), all four methods put the way from the gaseous precursor to the film too far uphill, by a mean 1.6 to 1.9 eV a molecule (47% to 57% of the mean size). Their spread doesn't show this error, and how it's shared among the steps is unknown.", "A random 162 steps were searched again on PET-MAD alone, about three times as hard and from another seed. In rev-vdW-DF2 its top was over 0.1 eV lower (about 14% of a typical barrier) in 24, and that much higher in 11. Only 10 of the lower ones were converged saddles that lead to the products, and those were at most 0.5 eV lower.", "As a test of the program alone, VASP made r²SCAN+rVV10 single points on the same structures for 1099 steps of smaller fragments without spin. Its barriers differed from our DFT code's by a mean 0.004 eV (0.6% of their mean size), and by at most 0.03."], "outcome": "On the lowest proposed path DFT couldn't converge this step's saddle, so the barrier is only an estimate, which may be too high or too low. The top is no stationary point: DFT relaxed it with its reacting coordinates held where PET-MAD's path was highest, and with springs on any other bond within the adsorbate that was about to part. ", "reaction_energy_eV": {"rev-vdW-DF2": -2.1, "r²SCAN+rVV10": -2.09, "optB88-vdW": -1.99, "RPBE": -2.06, "range": "0.11 eV, 5% of their mean size (0.11 eV without RPBE)", "signs": "agree"}, "in_rev-vdW-DF2": {"apart": {"MoF6*": "Mo to 2 Mo; F to 1 Mo (×4)", "Si*": "Si to 4 Mo", "MoF5*": "Mo to 4 Mo; F to 1 Mo (×4)", "SiF*": "Si to 4 Mo"}, "at_the_top": {"bonds_to_the_slab_Å": {"F4–Mo(s)": [2.29, 2.3], "F6–Mo(s)": [2.15], "F7–Mo(s)": [2.12], "Si8–Mo(s)": [2.41, 2.48, 2.71, 2.92]}, "own_bonds_Å": {"Mo1–F2": 1.85, "Mo1–F3": 1.87, "Mo1–F4": 2.1, "Mo1–F5": 1.86, "Mo1–F6": 2.23, "Mo1–F7": 2.1}, "bader_charge_e": -1.64, "bader_charges_e": {"Mo1": 2.46, "F2": -0.56, "F3": -0.58, "F4": -0.74, "F5": -0.57, "F6": -0.74, "F7": -0.72, "Si8": -0.18}, "work_function_eV": {"clean": 4.84, "with_it": 5.7}, "d_band_centre_of_the_bonded_atoms_when_clean_eV": -0.21, "moment_of_the_cell_μB": 1.8, "largest_move_of_a_slab_atom_Å": 0.18, "wavenumbers_cm-1": "22 43 57 67 82 90 125 135 143 154 170 194 207 214 234 257 264 309 321 346 371 603 650 663", "structure_Å": "Mo1 0.00 0.00 3.37; F2 -1.55 -0.46 4.25; F3 1.28 -1.09 4.19; F4 1.37 0.33 1.81; F5 0.67 1.51 4.23; F6 -0.45 -1.68 1.98; F7 -1.20 1.25 2.19; Si8 -0.83 -4.60 1.80; Mo(s) 2.05 -0.91 0.01; Mo(s) 1.04 1.71 0.00; Mo(s) -0.90 -0.97 -0.01; Mo(s) -1.72 1.66 0.18; Mo(s) -2.61 -3.54 0.05; Mo(s) -1.70 -6.10 0.03; Mo(s) 0.21 -3.43 -0.03; Mo(s) 1.04 -6.05 0.08"}}, "notes": ["MoF6* is taken as it lands from the gas, with no full bond from its Mo to the slab. A form with one may be much lower, and may be the one in which it lands on another face.", "Past the top further bonds part, to give MoF4* + SiF* + F*, so the path doesn't end at the equation's products, and any backward rate follows only from detailed balance."], "run_times": ["a search for a fragment's poses with the learned potential PET-MAD (71 atoms): 204 s on 16 vCPUs (AMD EPYC).", "a search for a step's saddles with the learned potential PET-MAD (72 atoms): 1,498 s on 16 vCPUs (AMD EPYC).", "rev-vdW-DF2 search for a saddle and its ends in our DFT code, with the learned potential PET-MAD choosing the steps (72 atoms): 11,500 s on 16 vCPUs (AMD EPYC).", "rev-vdW-DF2 relaxation of a slab in our DFT code (64 atoms): 29 s on 16 vCPUs (AMD EPYC).", "rev-vdW-DF2 single point on a slab in our DFT code, with a search for lower electronic states, 3 runs (64 to 72 atoms): 20 to 475 s each on 16 vCPUs (AMD EPYC).", "r²SCAN+rVV10 single point on a slab in our DFT code, with a search for lower electronic states, 2 runs (64 to 72 atoms): 166 to 508 s each on 16 vCPUs (AMD EPYC).", "optB88-vdW single point on a slab in our DFT code, with a search for lower electronic states, 2 runs (64 to 72 atoms): 41 to 501 s each on 16 vCPUs (AMD EPYC).", "RPBE single point on a slab in our DFT code, with a search for lower electronic states, 2 runs (64 to 72 atoms): 45 to 301 s each on 16 vCPUs (AMD EPYC).", "searches for saddles and their ends with a learned potential, and not DFT (72 atoms): 26 s on one shared H100.", "rev-vdW-DF2 force constants of an adsorbate by finite differences in our DFT code, 2 runs (72 atoms): 692 to 832 s each on 16 vCPUs (AMD EPYC)."]}